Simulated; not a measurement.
{"formula": "C20H32CdN4O6S2", "space_group": "P-1", "property": "band gap", "method": {"name": "HSE06, without phonons or spin–orbit coupling, but for the values that name the coupling", "program": "dft"}, "notes": ["HSE06's band edges were sought on its k-mesh, at points where the ground state's bands lie at or near their edges, and where its own levels pointed to a narrower gap. So a place that symmetry doesn't fix is usually taken from those bands, and is only rough.", "Coordinates of k are in the reciprocal axes of the conventional cell."], "values": {"band_gap_eV": 4.01, "gap_type": "indirect", "valence_top_at": "Γ", "conduction_bottom_at": "zone-boundary point k = (0.5, 0, 0.5)", "least_direct_gap_eV": 4.06, "least_direct_gap_at": "near k = (0.27, 0.08, −0.44)", "band_gap_with_spin_orbit_eV": 4.01}, "structure": {"cell": {"a": 7.469, "b": 8.879, "c": 9.36, "alpha": 72.4, "beta": 84.32, "gamma": 71.44}, "sites": [["N", "2i", 0.0736, 0.2241, 0.8178], ["N", "2i", 0.1236, 1.0059, 0.2153], ["H", "2i", 0.0071, 0.404, 0.9325], ["H", "2i", 0.0052, 0.4867, 0.7342], ["H", "2i", 0.0391, 0.3135, 0.5812], ["H", "2i", 0.0288, 0.2608, 0.1914], ["H", "2i", 0.1193, 0.8506, 0.6983], ["H", "2i", 0.096, 0.1361, 0.3772], ["H", "2i", 0.168, 0.1018, 0.6543], ["H", "2i", 0.1817, 0.5889, 0.1723], ["H", "2i", 0.1648, 0.8433, 0.4366], ["H", "2i", 0.2137, 0.1983, 0.8365], ["H", "2i", 0.2534, 0.7521, 0.2903], ["H", "2i", 0.2578, 0.009, 0.1857], ["H", "2i", 0.3728, 0.5397, 0.9159], ["H", "2i", 0.39, 0.3838, 0.7421], ["H", "2i", 0.4007, 0.2616, 0.5993], ["H", "2i", 0.4073, 0.1125, 0.4181], ["Cd", "1a", 0, 0, 0], ["C", "2i", 0.03, 0.6089, 0.1718], ["C", "2i", 0.0272, 0.1454, 0.2752], ["C", "2i", 0.0456, 0.2008, 0.674], ["C", "2i", 0.1351, 0.8444, 0.3238], ["C", "2i", 0.4266, 0.5816, 0.8041], ["C", "2i", 0.4339, 0.4944, 0.7023], ["C", "2i", 0.4452, 0.3107, 0.4859], ["C", "2i", 0.4504, 0.2238, 0.3842], ["C", "2i", 0.4853, 0.7227, 0.7613], ["C", "2i", 0.4976, 0.546, 0.5546], ["O", "2i", 0.3135, 0.8193, 0.9859], ["O", "2i", 0.3426, 0.2541, 0.0229], ["O", "2i", 0.4695, 1.0017, 0.8046], ["S", "2i", 0.4819, 0.8316, 0.893]], "relaxed_in": "r²SCAN+rVV10", "starting_structure": "a measured one from the Crystallography Open Database"}, "ground_state": {"method": "r²SCAN+rVV10", "program": "dft", "energy_above_hull_meV_per_atom": 164, "band_gap_eV": 3.08, "magnetic_order": "none"}, "notes_on_the_results": {"notes": ["Spin–orbit coupling doesn't change the gap in r²SCAN on this structure, and so is taken not to change HSE06's.", "The remaining notes are on the crystal's structure and ground state.", "Its volume ends 6% smaller than in the measured structure from which it began. The calculation leaves out thermal and zero-point expansion."], "on_the_method": {"known_error": "In our tests on crystals other than halides to which it gave 4 to 6 eV, HSE06 missed 14 measured band gaps by 0.4 eV on average, nearly always too narrow, and 28 edges of absorption by as much, either way."}}, "run_times": {"this_property": ["HSE06 single point with band energies (65 atoms, 12 k-points, bands at 8 k-points): 54 s on 16 vCPUs (AMD EPYC).", "r²SCAN single point, 2 runs (65 atoms): 12 s (18 k-points) and 31 s (80 k-points) on 16 vCPUs (AMD EPYC).", "r²SCAN single point with band energies, 3 runs (65 atoms, 18 k-points): from 11 s (bands at 15 k-points) to 27 s (bands at 86 k-points) on 16 vCPUs (AMD EPYC), summing to 61 s.", "r²SCAN+SOC single point with band energies (65 atoms, 18 k-points, with a search for the band edges over many further k-points): 38 s on 16 vCPUs (AMD EPYC).", "Together these used 52 vCPU-minutes.", "Of these, the runs added for a study of the band edges with spin–orbit coupling (methods run: r²SCAN, r²SCAN+SOC) used 38 vCPU-minutes.", "A calculation may also rest on runs that weren't added for it."]}}